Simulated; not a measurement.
{"formula": "EuPtGa", "space_group": "Pnma", "property": "magnetic ground state among collinear orders", "method": {"name": "r²SCAN", "program": "our DFT code", "known_error": "On compounds whose moments are Eu's in our tests, it told rightly whether a magnet has a net moment or is an antiferromagnet in 40 of 65, gave a net moment to 25 of the 51 antiferromagnets, and gave moments to all 6 that have no magnetic order. Its competing phases and elements may have used one too. Put on one zero, their energies agreed within 0.13 meV per atom in nine of ten, but about one magnetic run in fifty ended in another state."}, "notes": ["The moments are spins alone, and a site's is that within a sphere whose radius is about 0.4 of its atom's shortest bond.", "The values with spin–orbit coupling rest on a further run, with no atom moved and the spins started along c. All the others leave it out.", "r²SCAN puts Eu's filled 4f levels too high, which narrows the gap of a compound of divalent Eu or closes it, and its volume can be 5% too small. It also binds trivalent Eu too weakly, by about 0.6 eV for each Eu atom beyond its usual error, in our test against measurement.", "r²SCAN can choose the wrong magnetic order in a metal."], "caution": "Some of these results are doubtful; see the notes after them.", "values": {"magnetic_order": "antiferromagnetic", "kind_of_order_is_decided_in_this_method": true, "net_moment_μB_per_formula_unit": 0.0, "site_moments_μB": {"Eu": [6.71, -6.71]}, "with_spin_orbit": {"sizes_of_spin_moments_μB": {"Eu": 6.66}}, "without_it_on_the_same_k_points": {"sizes_of_spin_moments_μB": {"Eu": 6.71}}, "list_of_orders": [{"order": "the ground state's order (spins opposed in half of the Eu–Eu pairs at 3.69 Å and all at 3.72 Å)", "energy_meV_per_magnetic_atom": -4.7}, {"order": "parallel spins", "energy_meV_per_magnetic_atom": 0}, {"order": "spins opposed in half of the Eu–Eu pairs at 3.69 Å and half at 3.72 Å", "energy_meV_per_magnetic_atom": 3.1}, {"order": "spins opposed in none of the Eu–Eu pairs at 3.69 Å and half at 3.72 Å", "energy_meV_per_magnetic_atom": 3.6}, {"order": "spins opposed in all of the Eu–Eu pairs at 3.69 Å and half at 3.72 Å", "energy_meV_per_magnetic_atom": 9.0}]}, "structure": {"cell": {"a": 7.208, "b": 4.475, "c": 7.716}, "sites": [["Eu", "4c", 0.0169, 0.25, 0.1891], ["Pt", "4c", 0.2933, 0.25, 0.8962], ["Ga", "4c", 0.1624, 0.25, 0.5748]], "relaxed_in": "r²SCAN", "starting_structure": "a calculated one from the Materials Project"}, "measured": ["The measured magnetic order is ferromagnetic, at low temperature (quoted by Gupta and Suresh, arXiv:1408.3238, 2014).", "A real order can be non-collinear, or repeat over a longer distance than any of the few arrangements that are calculated."], "ground_state": {"method": "r²SCAN", "program": "our DFT code", "energy_above_hull_meV_per_atom": 0}, "repeats": [{"of": "relaxation and ground state", "report": ["VASP relaxed EuPtGa again in r²SCAN, from our DFT code's structure but with its own starting spins, with VASP's own PAW files and energies of the elements. Our DFT code's values are in brackets.", "It has space group Pnma, with a = 7.199 Å (7.208 Å), b = 4.476 Å (4.475 Å), c = 7.723 Å (7.716 Å), and no atom shifted by more than 0.015 Å within the cell.", "Formation energy: −1.008 eV per atom (−0.998).", "Volume: 20.74 Å³ per atom (20.74).", "Gap: 0.00 eV (0.00).", "Net moment: 0.00 μB per formula unit (0.00).", "Largest site moment: 6.70 μB (6.71).", "Magnetism: undecided, since the lowest states are too close to rank with confidence. One has a net moment of 7.0 μB per formula unit, and the results here are for another, which is antiferromagnetic, with no net moment. Spins are opposed in half of the Eu–Eu pairs at 3.70 Å and in all at 3.72 Å. The spins form (210) layers 1.2 to 1.6 Å apart, two up and two down. The moments within atomic spheres, whose radii are about 0.4 of each atom's shortest bond and so grow with it, are Eu ±6.70 μB.", "This is the lowest state found from ten collinear starts (one more did not converge). On the structure relaxed from parallel spins, rougher runs with fewer k-points give the states these energies in meV per Eu, by the share of Eu–Eu pairs that are opposed: this order (half at 3.69 Å, all at 3.72 Å and all at 4.46 Å), −4.6; parallel, 0; half at 3.69 Å, half at 3.72 Å and all at 4.46 Å, +3.1; none at 3.69 Å, all at 3.72 Å and none at 4.46 Å, +6.1; all at 3.69 Å, half at 3.72 Å and none at 4.46 Å, +7.5. With each relaxed and with the full k-points, this state lies 5.2 meV per Eu below parallel spins. The list leaves out further states, from +6.1 up."], "run_times": {"this_calculation": ["VASP, r²SCAN single point (12 atoms, 24 k-points, spin-polarised, light settings): 12 min on 4 vCPUs (AMD EPYC).", "VASP, r²SCAN single point, 14 runs (spin-polarised): from 9.3 min (12 atoms, 160 k-points, light settings) to 2.4 h (24 atoms, 72 k-points, light settings) on 16 vCPUs, summing to 10 h.", "VASP, r²SCAN single point, 2 runs (24 atoms, 96 k-points, spin-polarised): 62 min to 1.9 h each on 32 vCPUs.", "The learned potential PET-OMat, finite-difference Hessian to precondition DFT's relaxation, 5 runs: from 9 s (24 atoms) to 13 s (12 atoms) on 4 vCPUs, summing to 55 s.", "VASP, r²SCAN relaxation (12 atoms, 90 k-points, spin-polarised, 3 steps): 28 min on 16 vCPUs (AMD EPYC).", "VASP, r²SCAN relaxation, 4 runs (spin-polarised): from 42 min (12 atoms, 180 k-points, 4 steps) to 3.7 h (24 atoms, 96 k-points, 3 steps) on 32 vCPUs, summing to 7.6 h.", "VASP, r²SCAN single point, unfinished, 2 runs (spin-polarised): 6.0 h (24 atoms, 80 k-points, light settings) and 6.0 h (12 atoms, 192 k-points) on 16 vCPUs.", "VASP, r²SCAN single point with band energies (24 atoms, 96 k-points, bands at 98 k-points, spin-polarised): 2.4 h on 32 vCPUs (Intel Xeon).", "Together these used 779 vCPU-hours."]}}], "notes_on_the_results": {"notes": ["By their coarse meshes of k-points, the list's energies can be several meV off.", "Spins are opposed in half of the Eu–Eu pairs at 3.69 Å and in all at 3.72 Å. The spins form (210) layers 1.2 to 1.6 Å apart, two up and two down.", "This is the lowest state found from 11 collinear starts. The list's distances and energies, per Eu, are from rougher runs with fewer k-points, on the structure relaxed from parallel spins. With the full k-points, and relaxed only where that promised a gain, this state lies 4.7 meV per Eu below parallel spins. Relaxing this order promised next to no gain, so its structure is the one to which the parallel start relaxed. The list leaves out further states, from +4.8 up."]}}